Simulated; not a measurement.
{"formula": "Ag8GeS6", "space_group": "Pna2_1", "property": "the gap in a hybrid made for molecules, with unscreened exchange at long range", "method": {"name": "a long-range corrected hybrid, starting from the crystal as relaxed in r²SCAN", "program": "dft", "settings": {"hybrid": "CAM-B3LYP"}, "run_in": "CAM-B3LYP", "as_run": ["The DFT code calculated the crystal as relaxed in r²SCAN, with no atom moved, in CAM-B3LYP, which has 19% exact exchange at short range and 65% at long range, with parameters fitted to molecules."], "in_general": "CAM-B3LYP (Yanai et al., 2004) and LC-ωPBE (Vydrov and Scuseria, 2006) lack a crystal's screening. Spin–orbit coupling and zero-point motion are left out. Allowing for those, in our tests CAM-B3LYP's gaps were 1 to 3 eV too wide in semiconductors and main-group oxides, and LC-ωPBE's 4 to 5, reaching 5 and 7 with partly filled d shells. CAM-B3LYP was within about 1 eV in alkali halides and alkaline-earth fluorides. The DFT code gives the levels and the moments. Our own scripts find the band edges, taking levels between the k-mesh's points from a like hybrid of shorter range."}, "notes": ["The DFT code calculated the crystal as relaxed in r²SCAN, with no atom moved, in CAM-B3LYP, which has 19% exact exchange at short range and 65% at long range, with parameters fitted to molecules."], "structure": {"cell": {"a": 15.187, "b": 7.489, "c": 10.618}, "sites": [["Ag", "4a", 0.0137, 0.0175, 0], ["Ag", "4a", 0.059, 0.2337, 0.2236], ["Ag", "4a", 0.0683, 0.5725, 0.9048], ["Ag", "4a", 0.0911, 0.6064, 0.5825], ["Ag", "4a", 0.1324, 0.2698, 0.7582], ["Ag", "4a", 0.2234, 0.0057, 0.9714], ["Ag", "4a", 0.2305, 0.8765, 0.5755], ["Ag", "4a", 0.2407, 0.6353, 0.7945], ["Ge", "4a", 0.1234, 0.7317, 0.2372], ["S", "4a", 0.004, 0.7274, 0.1164], ["S", "4a", 0.1139, 0.8259, 0.7549], ["S", "4a", 0.1204, 0.2709, -0.0056], ["S", "4a", 0.1217, 0.4942, 0.3631], ["S", "4a", 0.1276, 0.9727, 0.3612], ["S", "4a", 0.2402, 0.7286, 0.1125]], "relaxed_in": "r²SCAN", "starting_structure": "a measured one from the Crystallography Open Database"}, "values": {"band_gap_by_CAM-B3LYP_in_eV": 4.23}, "notes_on_the_results": {"notes": ["Band gap (CAM-B3LYP): 4.23 eV, direct, at Γ. r²SCAN's own gap is 0.95 eV, and direct."]}, "run_times": {"this_calculation": ["CAM-B3LYP single point (60 atoms, 4 k-points): 4.0 min on 32 vCPUs (AMD EPYC)."]}}